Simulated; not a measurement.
{"series": "AlN with 3 X on cation sites and 1 cation vacancy, in a cell of 48 formula units, as a film at +2% strain", "what_changes": "the element X", "about": "These values are gathered from the members' own records, and the series may have further members that aren't given here. A pair of members is compared in the methods that have both. The methods disagree on it if two put it in opposite orders, each by more than any stated margin, and it's otherwise too close to tell if one is within that margin. Signs are counted likewise. A percentage is null where the mean size is within the margin. Agreement between methods doesn't show that they're right.", "quantities": [{"quantity": "the wurtzite phase's gap, in eV", "methods_and_checks": ["DFT, from structures that the learned potential PET-MAD proposed. Each semilocal functional has its own relaxations, and any other method is a single point on those of r²SCAN+rVV10. A film is a bulk cell, strained from its own composition's stress-free wurtzite phase. The gap counts a defect's level. The nearest checks against measurements follow. The HSE06 gap, against AlScN, AlBN, AlYN and ZnMgO films: 12% off on 13 values (mark 10%); the changes are 39% off; 7 of 8 go the right way. This missed our marks."], "members": [{"member": "Hf", "r²SCAN+rVV10": 3.09, "r²SCAN": 3.09, "PBEsol": 2.47, "LDA": 2.71, "HSE06": 3.81}, {"member": "Zr", "r²SCAN+rVV10": 2.9, "r²SCAN": 2.91, "PBEsol": 2.49, "LDA": 2.47, "HSE06": 3.75}, {"member": "Si", "r²SCAN+rVV10": 3.15, "r²SCAN": 3.15, "PBEsol": 2.49, "LDA": 2.76, "HSE06": 3.9}], "agreement": {"margin": 0.03, "all methods": {"on_each_member's_sign": {"agree": 3, "disagree": 0}, "on_each_pair's_order": {"agree": 0, "disagree": 0, "too_close_to_tell": 3}}, "r²SCAN against r²SCAN+rVV10": {"on_each_member's_sign": {"agree": 3, "disagree": 0}, "on_each_pair's_order": {"agree": 3, "disagree": 0}, "mean_difference": 0.00333, "mean_absolute_difference_as_percent_of_the_mean_size": 0.1, "mean_absolute_difference_in_changes_between_members_as_percent_of_their_mean_size": 4.0}, "PBEsol against r²SCAN+rVV10": {"on_each_member's_sign": {"agree": 3, "disagree": 0}, "on_each_pair's_order": {"agree": 0, "disagree": 0, "too_close_to_tell": 3}, "mean_difference": -0.563, "mean_absolute_difference_as_percent_of_the_mean_size": 18.5, "mean_absolute_difference_in_changes_between_members_as_percent_of_their_mean_size": 100.0}, "LDA against r²SCAN+rVV10": {"on_each_member's_sign": {"agree": 3, "disagree": 0}, "on_each_pair's_order": {"agree": 3, "disagree": 0}, "mean_difference": -0.4, "mean_absolute_difference_as_percent_of_the_mean_size": 13.1, "mean_absolute_difference_in_changes_between_members_as_percent_of_their_mean_size": 20.0}, "HSE06 against r²SCAN+rVV10": {"on_each_member's_sign": {"agree": 3, "disagree": 0}, "on_each_pair's_order": {"agree": 3, "disagree": 0}, "mean_difference": 0.773, "mean_absolute_difference_as_percent_of_the_mean_size": 25.4, "mean_absolute_difference_in_changes_between_members_as_percent_of_their_mean_size": 52.0}}}, {"quantity": "the barrier to uniform reversal by the layered hexagonal structure, in meV per formula unit", "methods_and_checks": ["DFT, from structures that the learned potential PET-MAD proposed. Each semilocal functional has its own relaxations, and any other method is a single point on those of r²SCAN+rVV10. A film is a bulk cell, strained from its own composition's stress-free wurtzite phase. A barrier is its top over the starting state, so it leaves out the larger climb from any lower structure on the way. Barriers have no measured values. The nearest checks against measurements follow, for r²SCAN+rVV10. The steepest slope of a uniform reversal's energy against its polarisation, in stress-free cells, against alloy films' coercive fields: 4.0 times as large on 9 values (mark 50%). This missed our marks. In clamped AlScN it's 6 times. Films switch by nuclei and moving walls. That slope's relative changes, against those of coercive fields: the changes are 39% off; 12 of 14 go the right way. This met our marks."], "members": [{"member": "Hf", "r²SCAN+rVV10": 222.8, "r²SCAN": 230.7, "PBEsol": 190.8, "LDA": 191.7, "HSE06": 223.1}, {"member": "Zr", "r²SCAN+rVV10": 201.2, "r²SCAN": 209.3, "PBEsol": 168.7, "LDA": 167.8, "HSE06": 198.3}, {"member": "Si", "r²SCAN+rVV10": 270.4, "r²SCAN": 278.4, "PBEsol": 237.5, "LDA": 238.3, "HSE06": 269.1}], "agreement": {"margin": 2.0, "all methods": {"on_each_member's_sign": {"agree": 3, "disagree": 0}, "on_each_pair's_order": {"agree": 3, "disagree": 0}}, "r²SCAN against r²SCAN+rVV10": {"on_each_member's_sign": {"agree": 3, "disagree": 0}, "on_each_pair's_order": {"agree": 3, "disagree": 0}, "mean_difference": 8.0, "mean_absolute_difference_as_percent_of_the_mean_size": 3.5, "mean_absolute_difference_in_changes_between_members_as_percent_of_their_mean_size": 0.3}, "PBEsol against r²SCAN+rVV10": {"on_each_member's_sign": {"agree": 3, "disagree": 0}, "on_each_pair's_order": {"agree": 3, "disagree": 0}, "mean_difference": -32.5, "mean_absolute_difference_as_percent_of_the_mean_size": 14.0, "mean_absolute_difference_in_changes_between_members_as_percent_of_their_mean_size": 1.3}, "LDA against r²SCAN+rVV10": {"on_each_member's_sign": {"agree": 3, "disagree": 0}, "on_each_pair's_order": {"agree": 3, "disagree": 0}, "mean_difference": -32.2, "mean_absolute_difference_as_percent_of_the_mean_size": 13.9, "mean_absolute_difference_in_changes_between_members_as_percent_of_their_mean_size": 3.3}, "HSE06 against r²SCAN+rVV10": {"on_each_member's_sign": {"agree": 3, "disagree": 0}, "on_each_pair's_order": {"agree": 3, "disagree": 0}, "mean_difference": -1.3, "mean_absolute_difference_as_percent_of_the_mean_size": 0.6, "mean_absolute_difference_in_changes_between_members_as_percent_of_their_mean_size": 4.6}}}, {"quantity": "the barrier on the lowest free path found, in meV per formula unit", "methods_and_checks": ["DFT, from structures that the learned potential PET-MAD proposed. Each semilocal functional has its own relaxations, and any other method is a single point on those of r²SCAN+rVV10. A film is a bulk cell, strained from its own composition's stress-free wurtzite phase. A barrier is its top over the starting state, so it leaves out the larger climb from any lower structure on the way. On a free path the rows of atoms needn't reverse in step, so its barrier depends on the cell's size. The main method is r²SCAN+rVV10. The other methods have only the saddle that is highest in the main one. Barriers have no measured values. The nearest checks against measurements follow, for r²SCAN+rVV10. The steepest slope of a uniform reversal's energy against its polarisation, in stress-free cells, against alloy films' coercive fields: 4.0 times as large on 9 values (mark 50%). This missed our marks. In clamped AlScN it's 6 times. Films switch by nuclei and moving walls. That slope's relative changes, against those of coercive fields: the changes are 39% off; 12 of 14 go the right way. This met our marks."], "members": [{"member": "Hf", "r²SCAN+rVV10": 70.2, "r²SCAN": 67.4, "PBEsol": 68.0, "LDA": 70.7, "HSE06": 67.6}, {"member": "Zr", "r²SCAN+rVV10": 65.5, "r²SCAN": 64.0, "PBEsol": 62.6, "LDA": 63.9, "HSE06": 63.6}, {"member": "Si", "r²SCAN+rVV10": 65.4, "r²SCAN": 63.1, "PBEsol": 63.0, "LDA": 65.1, "HSE06": 63.8}], "agreement": {"margin": 2.0, "all methods": {"on_each_member's_sign": {"agree": 3, "disagree": 0}, "on_each_pair's_order": {"agree": 2, "disagree": 0, "too_close_to_tell": 1}}, "r²SCAN against r²SCAN+rVV10": {"on_each_member's_sign": {"agree": 3, "disagree": 0}, "on_each_pair's_order": {"agree": 2, "disagree": 0, "too_close_to_tell": 1}, "mean_difference": -2.2, "mean_absolute_difference_as_percent_of_the_mean_size": 3.3, "mean_absolute_difference_in_changes_between_members_as_percent_of_their_mean_size": 27.1}, "PBEsol against r²SCAN+rVV10": {"on_each_member's_sign": {"agree": 3, "disagree": 0}, "on_each_pair's_order": {"agree": 2, "disagree": 0, "too_close_to_tell": 1}, "mean_difference": -2.5, "mean_absolute_difference_as_percent_of_the_mean_size": 3.7, "mean_absolute_difference_in_changes_between_members_as_percent_of_their_mean_size": 14.6}, "LDA against r²SCAN+rVV10": {"on_each_member's_sign": {"agree": 3, "disagree": 0}, "on_each_pair's_order": {"agree": 2, "disagree": 0, "too_close_to_tell": 1}, "mean_difference": -0.467, "mean_absolute_difference_as_percent_of_the_mean_size": 1.2, "mean_absolute_difference_in_changes_between_members_as_percent_of_their_mean_size": 43.8}, "HSE06 against r²SCAN+rVV10": {"on_each_member's_sign": {"agree": 3, "disagree": 0}, "on_each_pair's_order": {"agree": 2, "disagree": 0, "too_close_to_tell": 1}, "mean_difference": -2.03, "mean_absolute_difference_as_percent_of_the_mean_size": 3.0, "mean_absolute_difference_in_changes_between_members_as_percent_of_their_mean_size": 20.8}}}, {"quantity": "the polarisation that reverses by the layered hexagonal structure, in μC/cm²", "methods_and_checks": ["DFT, from structures that the learned potential PET-MAD proposed. Each semilocal functional has its own relaxations, and any other method is a single point on those of r²SCAN+rVV10. A film is a bulk cell, strained from its own composition's stress-free wurtzite phase. The nearest checks against measurements follow, for r²SCAN+rVV10. The polarisation, against the remanent one of AlScN, AlBN, AlYN, AlGdN, GaScN and ZnMgO films: 7% off on 15 values (mark 10%); the changes are 37% off; 6 of 6 go the right way. This met our marks."], "members": [{"member": "Hf", "r²SCAN+rVV10": 118.4, "r²SCAN": 118.6, "PBEsol": 116.7, "LDA": 118.3}, {"member": "Zr", "r²SCAN+rVV10": 115.3, "r²SCAN": 115.6, "PBEsol": 113.2, "LDA": 114.5}, {"member": "Si", "r²SCAN+rVV10": 127.3, "r²SCAN": 127.3, "PBEsol": 125.8, "LDA": 127.6}], "agreement": {"margin": 0.3, "all methods": {"on_each_member's_sign": {"agree": 3, "disagree": 0}, "on_each_pair's_order": {"agree": 3, "disagree": 0}}, "r²SCAN against r²SCAN+rVV10": {"on_each_member's_sign": {"agree": 3, "disagree": 0}, "on_each_pair's_order": {"agree": 3, "disagree": 0}, "mean_difference": 0.167, "mean_absolute_difference_as_percent_of_the_mean_size": 0.1, "mean_absolute_difference_in_changes_between_members_as_percent_of_their_mean_size": 2.5}, "PBEsol against r²SCAN+rVV10": {"on_each_member's_sign": {"agree": 3, "disagree": 0}, "on_each_pair's_order": {"agree": 3, "disagree": 0}, "mean_difference": -1.77, "mean_absolute_difference_as_percent_of_the_mean_size": 1.5, "mean_absolute_difference_in_changes_between_members_as_percent_of_their_mean_size": 5.0}, "LDA against r²SCAN+rVV10": {"on_each_member's_sign": {"agree": 3, "disagree": 0}, "on_each_pair's_order": {"agree": 3, "disagree": 0}, "mean_difference": -0.2, "mean_absolute_difference_as_percent_of_the_mean_size": 0.3, "mean_absolute_difference_in_changes_between_members_as_percent_of_their_mean_size": 9.2}}}]}